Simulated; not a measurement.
{"formula": "LiAl", "space_group": "Fd-3m", "property": "relaxed structure and ground state", "method": {"name": "PBEsol", "program": "dft", "in_general": "The crystal is relaxed with density functional theory in a plane-wave PAW code, using PBEsol, a GGA functional, with spin. DFT starts from a learned potential's guess (PET-MAD or PET-OMat) where that lies near the starting structure, and from the starting structure too where the guess goes far. A few collinear magnetic orders are tried wherever a moment survives, and the relaxation keeps the starting symmetry unless such an order lowers it. All this is at 0 K, for perfectly ordered crystals, without zero-point energy, spin–orbit coupling, a Hubbard U or long-range dispersion forces."}, "values": {"volume_Å3_per_atom": 15.77, "density_g_per_cm3": 1.79, "formation_energy_eV_per_atom": -0.17, "band_gap_eV": 0.0, "magnetic_order": "none"}, "structure": {"origin_choice": 2, "cell": {"a": 6.319}, "sites": [["Li", "8a", 0.125, 0.125, 0.125], ["Al", "8b", 0.375, 0.375, 0.375]], "relaxed_in": "PBEsol", "starting_structure": "a calculated one from the Materials Project", "before_relaxation": {"space_group": "Fd-3m", "origin_choice": 2, "cell": {"a": 6.327}, "sites": [["Li", "8a", 0.125, 0.125, 0.125], ["Al", "8b", 0.375, 0.375, 0.375]]}}, "notes_on_the_results": {"notes": ["Relaxed LiAl: space group Fd-3m, 4 atoms in the primitive cell, 15.77 Å³ per atom, 1.79 g/cm³", "Neighbours: Li has 4 Li at 2.74 Å and 10 Al (4 at 2.74 and 6 at 3.16 Å). Al has 10 Li (4 at 2.74 and 6 at 3.16 Å) and 4 Al at 2.74 Å.", "Formation energy: −0.170 eV per atom, from bcc Li (space group Im-3m) and fcc Al (space group Fm-3m).", "Magnetism: no moments survive from a start with parallel spins.", "Band gap (PBEsol): none, as the valence and conduction bands overlap, by at least 0.50 eV. The density of states at the Fermi level, averaged over about 0.1 eV, is 0.21 per eV per atom."]}, "run_times": {"this_calculation": ["PBEsol single point, 3 runs (4 atoms): from 5 s (8×8×8 k-mesh, light settings) to 9 s (5×5×5 k-mesh, spin-polarised) on 4 vCPUs (Intel Xeon), summing to 21 s.", "PBEsol relaxation, 2 runs (4 atoms, 4 steps): 7 s (9×9×9 k-mesh) and 17 s (15×15×15 k-mesh) on 4 vCPUs (Intel Xeon).", "PBEsol single point with band energies, 3 runs (4 atoms, 9×9×9 k-mesh): from 7 s (bands at 132 k-points) to 13 s (bands at 377 k-points) on 4 vCPUs (Intel Xeon), summing to 27 s.", "Together these used 4.8 vCPU-minutes."]}}